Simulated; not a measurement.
{"formula": "CaMg2Au4Al", "space_group": "R-3m", "property": "electric field gradients and quadrupole couplings", "method": {"name": "r²SCAN", "program": "dft", "known_error": "In our tests on 74 crystals, 83 quadrupole couplings of various elements lay typically 10% from the measured ones, and within 25% four times in five, though small ones can be far off."}, "notes": ["Spin–orbit coupling is left out, which can move the gradients at and beside Au. In our tests it moved some heavy elements' by next to nothing, and Bi's in Bi₂Se₃ by over half."], "caution": "Some of these results are doubtful; see the notes after them.", "structure": {"cell": {"a": 4.56, "c": 25.584}, "sites": [["Ca", "3a", 0, 0, 0], ["Mg", "6c", 0, 0, 0.2428], ["Au", "6c", 0, 0, 0.1327], ["Au", "6c", 0, 0, 0.3976], ["Al", "3b", 0, 0, 0.5]], "relaxed_in": "r²SCAN", "starting_structure": "a calculated one from the Alexandria database"}, "values": {"sites": null}, "ground_state": {"method": "r²SCAN", "program": "dft", "energy_above_hull_meV_per_atom": 79, "magnetic_order": "none"}, "notes_on_the_results": {"notes": ["The gradients are for atoms at rest. Vzz is the tensor's principal value of largest size, in 10²¹ V/m², and η its asymmetry. C_Q is the size of eQVzz/h, for ¹⁹⁷Au, which has spin 3/2 and Q = +547 mb (Stone, IAEA, INDC(NDS)-0833, 2021). A site's number counts its element's sites in the structure's order. None is given as a value, since a gradient at Au didn't settle.", "At Au1, Vzz = +5.74 along c (towards a neighbouring Mg) and η = 0, so ¹⁹⁷Au has C_Q = 75.9 MHz and its NQR line at 38.0 MHz.", "The gradient at Au2 didn't settle, since its Vzz of about −0.31 changes by 0.17 on a coarser mesh of k-points.", "By Löwdin's projections, Au1's d orbitals hold 9.73 electrons, and dxy + dx²−y² − (dxz + dyz)/2 − dz² is −0.03, with z along the axis of Vzz. These counts move charge from anions to cations, so they compare only between sites with like neighbours, and to about 0.03 electron. A positive imbalance makes Vzz more positive, but uneven p orbitals, which aren't counted, often outweigh it.", "Vzz at other sites: Ca −0.07, Mg +1.15, Al +0.01.", "At another element's site that isn't called unsure, a coarser mesh of k-points may change the gradient by up to a quarter, or by 0.04 × 10²¹ V/m² where it is small."]}, "run_times": {"this_property": ["r²SCAN single point with electric field gradients, 2 runs (8 atoms, 800 eV cutoff): 21 s (1,372 k-points) and 74 s (2,916 k-points) on 16 vCPUs (Intel Xeon).", "r²SCAN single point (8 atoms, 722 k-points): 27 s on 4 vCPUs (Intel Xeon).", "Together these used 27 vCPU-minutes."]}}